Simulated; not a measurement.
{"property": "hyperfine couplings of a paramagnetic defect, as ESR and ENDOR would see them", "host": "4H-SiC", "formula": "SiC", "defect": "Mg on a site of Si next to a vacancy of Si", "symbol": "Mg_Si–v_Si", "charge": 1, "spin_S": "3/2", "lies_on": "the quasi-cubic site of Si and the quasi-cubic site of Si", "method": "Every coupling is calculated by DFT, and not measured, in the plane-wave PAW program VASP 6.6.1 (a patched build), with the tensors as in Szász, Hornos, Marsman and Gali (Phys. Rev. B 88, 075202). Each is under its method's name: the screened hybrid HSE06; DD-PBE0, an unscreened hybrid with a share of 1/ε∞ = 0.151 of exact exchange (with ε∞ from r²SCAN in our DFT code); the meta-GGA r²SCAN; or the GGA PBEsol. With less exact exchange a trapped carrier tends to spread further. The cell has 160 sites, on r²SCAN's lattice from our DFT code, with the Γ point alone, a cutoff of 405 eV and the PAW files C, Mg_pv and Si_GW. The starting structure and the spin came from an earlier search over sites, shapes and spins, in r²SCAN and HSE06 in our DFT code. HSE06 relaxed it at that spin, aiming at forces under 0.05 eV/Å. Each method was then made self-consistent at that one structure and spin, from HSE06's orbitals. To show the one k-point's error, which is probably smaller in the hybrids, PBEsol was also run on a 2×2×2 Monkhorst–Pack mesh. The contact term includes VASP's perturbative term for the core's polarisation at C, which VASP finds with a GGA's potential in every method. It leaves out the frozen core's polarisation at Mg and Si. The calculation is scalar-relativistic, with no spin–orbit coupling, and so has no g shift and no orbital term. It has no vibrations either. Nuclear spins, moments and abundances are from EasySpin's table, after Stone (IAEA INDC(NDS)-0658 and 0650).", "lab_check": "For nuclei other than transition-metal guests' own, the method passed its check against 73 measured couplings of 45 centres: HSE06's median error in a coupling's size was 7%, with 65 within 30%. DD-PBE0's was 7%, r²SCAN's 10% and PBEsol's 19%. HSE06's median error in 16 measured quadrupole couplings' sizes was 8%, and 58 of 71 centres had the point group of their source's model. Signs weren't checked, and many of the measured values were read from abstracts or from others' tables. Another 8 measured centres have no finished calculation.", "known_error": "In tests in HSE06 on a few centres, the largest coupling of the atom with the most spin changed by up to 7% in a cell twice as large (5 centres, in SiC, AlN, Si₃N₄ and HfO₂), by up to 3% with a higher cutoff and finer grids (9 centres), and by under 1% when relaxed further (10). In the first two of those tests, weaker couplings changed by up to 11% and 6%. All of those were at the Γ point. For five more centres in smaller cells of InGaZnO₄, In₂O₃ and ZnO, three of them at a mean-value point, the higher cutoff and finer grids changed none by over 4%. In narrower gaps the spin reaches further, and the errors are larger: for Se⁺ in Si, in PBEsol, 512 sites on a mesh changed the nearest Si's coupling by about 20%, and a weaker one by over a factor of two. Each PAW file was tested on a few small radicals or free ions, against all-electron X2C in PySCF in the same functional, with the coupling's operator by our own code. Each isotope below has VASP's error in a for the worst test with s-like spin, and for the worst with pure p or d spin, whose a comes from polarisation alone, where there was such a test. Those errors are percentages of the all-electron HSE06 value, and a positive one lies on the side away from zero. With p or d spin, much of r²SCAN's and PBEsol's difference from HSE06 in a is this error in the core's treatment, so b and the atoms' spins compare the functionals more fairly. The field gradients weren't tested in that way. Quadrupole couplings of B, Zn, Ga, Ge and In may be somewhat off. Searching 61 defects again, with three times the random moves, found a lower state at 7 of their 183 stable charges (4%).", "definitions": "Couplings are for H = S·A·I, with the state's whole spin S, and include the sign of the isotope's magnetic moment. The isotropic part a is the contact term. The axial part b is half of the dipolar principal value of largest size, so an axial tensor has a + 2b along its axis and a − b across it. At g = 2, 28.0 MHz splits a line by 1 mT. Vzz is the electric field gradient's principal value of largest size, and η is |Vxx − Vyy|/|Vzz|. In the methods other than HSE06, b and Vzz are from the principal values whose axes lie nearest to HSE06's. An atom's spin is the net spin, in electrons, of all the space that is nearer to it than to any other atom, so a vacancy's is shared among its neighbours. The parts by angular momentum are those within its PAW sphere, which misses much of a diffuse orbital and can take in some of a neighbour's. Places are in Å from the defect's middle. They and the axes are in the Cartesian frame of the primitive cell below. A small v is a vacancy.", "notes": ["The search's lowest state has opposed spins, whose couplings one determinant can't give, so the state with those spins parallel is given by our choice.", "Another state, with Sz = 1/2, was relaxed too, and in HSE06 lies 0.08 eV below this one, which is too close to tell which is the ground state. That one has opposed spins, and so is a mixture of spin states, whose own energies usually lie further apart."], "structure_in_HSE06": {"in_words": "One Mg lies on a 4-fold site of Si, with 4 C at 2.10 to 2.49 Å. A 4-fold site of Si is empty, 2.85 Å from the Mg. Of the host's other atoms, these have drawn together: C–C from 3.08 to 1.39 Å. Of the host's other atoms, these have drawn apart: Si–C from 1.88 to 3.15 Å.", "atoms_as_element_x_y_z_spin": ["Mg 0.76 1.21 -0.03 0.05", "C -0.06 -2.37 -0.82 0.03", "C 0.62 -1.15 -0.81 0.05", "C 0.76 1.43 2.06 0.05", "C 2.42 2.38 -0.65 0.07", "C -2.49 -0.21 -0.69 0.75", "C -0.76 -1.20 2.17 0.74", "C -0.94 2.44 -0.67 0.54"]}, "spin_on_all_atoms_by_element": {"HSE06": {"C": 2.8, "Mg": 0.05, "Si": 0.15}, "DD-PBE0": {"C": 2.77, "Mg": 0.05, "Si": 0.18}, "r²SCAN": {"C": 2.82, "Mg": 0.05, "Si": 0.13}, "PBEsol": {"C": 2.71, "Mg": 0.05, "Si": 0.25}, "PBEsol on the mesh": {"C": 2.71, "Mg": 0.05, "Si": 0.24}}, "isotopes": {"²⁵Mg": {"I": "5/2", "γ/2π_MHz/T": -2.608, "Q_barn": 0.199, "natural_abundance_percent": 10.0, "tests_on_radicals": {"with s-like spin": {"all_electron_a_in_HSE06_MHz": -177, "VASP's_error_percent": {"HSE06": 0, "r²SCAN": -6, "PBEsol": 0}}, "VASP's_error_in_b_in_HSE06_percent": 1}}, "¹³C": {"I": "1/2", "γ/2π_MHz/T": 10.708, "natural_abundance_percent": 1.07, "tests_on_radicals": {"with s-like spin": {"all_electron_a_in_HSE06_MHz": 288, "VASP's_error_percent": {"HSE06": 1, "r²SCAN": 9, "PBEsol": 5}}, "with pure p spin": {"all_electron_a_in_HSE06_MHz": 83.2, "VASP's_error_percent": {"HSE06": 5, "r²SCAN": 40, "PBEsol": 19}}, "VASP's_error_in_b_in_HSE06_percent": 3}}, "²⁹Si": {"I": "1/2", "γ/2π_MHz/T": -8.465, "natural_abundance_percent": 4.6832, "tests_on_radicals": {"with s-like spin": {"all_electron_a_in_HSE06_MHz": -416, "VASP's_error_percent": {"HSE06": 1, "r²SCAN": -5, "PBEsol": 2}}, "with pure p spin": {"all_electron_a_in_HSE06_MHz": -145, "VASP's_error_percent": {"HSE06": 3, "r²SCAN": -15, "PBEsol": 8}}, "VASP's_error_in_b_in_HSE06_percent": -1}}}, "about_the_shells": "No symmetry was imposed on the runs. The approximate point group has those of the crystal's operations that keep the nearby atoms within 0.07 Å (0.2 Å in a flexible network, if its bonds match), and the main spins and their couplings within 15%, in HSE06 or on a mesh if one was run. Spins and tensors are averaged over it, since the supercell and its k-point often have less symmetry than the defect. Where they split like nuclei by more than that, the group found is too low. A shell is the nuclei of one element that lie about as far from the defect's middle and whose principal values match within about 5% of the largest, by symmetry or by chance. Its values are their mean, and its place, neighbours and axis are those of one of them. Only the defect's own atoms, those with the most spin and the most strongly coupled are given, and none that lies nearly as close to the defect's image in the next cell. The values are for one frozen structure, whose spin can be gathered on fewer atoms than ESR finds. A real centre that hops or tunnels between like distortions shows their average, and one on another of the host's sites may differ.", "approximate_point_group": "C1", "shells": [{"nucleus": "²⁵Mg", "count": 1, "role": "the defect's own", "place_Å": "0.76 1.21 -0.03", "from_the_nearest_atom_with_the_most_spin_Å": 3.6, "neighbours": "4 C at 2.10 to 2.49 Å", "spin_on_each_atom": {"HSE06": 0.051, "DD-PBE0": 0.049, "r²SCAN": 0.048, "PBEsol": 0.046, "PBEsol on the mesh": 0.049}, "spin_in_its_sphere_in_HSE06": {"s": -0.004, "p": 0.016, "d": 0.006}, "isotropic_a_MHz": {"HSE06": 3.03, "DD-PBE0": 2.88, "r²SCAN": 2.14, "PBEsol": 1.47, "PBEsol on the mesh": 1.59}, "axial_b_MHz": {"HSE06": -1.02, "DD-PBE0": -0.97, "r²SCAN": -0.96, "PBEsol": -0.8, "PBEsol on the mesh": -0.86}, "principal_values_in_HSE06_MHz": [4.15, 3.96, 0.98], "axis_of_b_in_HSE06": "0.88 -0.28 0.39", "quadrupole_coupling_eQVzz/h_MHz": {"HSE06": -15.6, "DD-PBE0": -15.0, "r²SCAN": -14.8, "PBEsol": -13.2, "PBEsol on the mesh": -13.2}, "η_in_HSE06": 0.65}, {"nucleus": "¹³C", "count": 2, "role": "the one with the most spin in HSE06", "place_Å": "-2.49 -0.21 -0.69", "neighbours": "3 Si at 1.84 to 1.86 Å", "spin_on_each_atom": {"HSE06": 0.745, "DD-PBE0": 0.724, "r²SCAN": 0.739, "PBEsol": 0.66, "PBEsol on the mesh": 0.663}, "spin_in_its_sphere_in_HSE06": {"s": 0.028, "p": 0.357}, "isotropic_a_MHz": {"HSE06": 36.0, "DD-PBE0": 33.4, "r²SCAN": 53.1, "PBEsol": 29.2, "PBEsol on the mesh": 29.5}, "core's_part_of_a_in_HSE06_MHz": -24.0, "axial_b_MHz": {"HSE06": 20.9, "DD-PBE0": 20.6, "r²SCAN": 21.3, "PBEsol": 18.5, "PBEsol on the mesh": 18.6}, "principal_values_in_HSE06_MHz": [77.9, 15.2, 14.9], "axis_of_b_in_HSE06": "0.83 -0.45 0.33"}, {"nucleus": "¹³C", "count": 1, "place_Å": "-0.94 2.44 -0.67", "from_the_nearest_atom_with_the_most_spin_Å": 3.06, "neighbours": "3 Si at 1.85 to 1.87 Å and 1 Mg at 2.20 Å", "spin_on_each_atom": {"HSE06": 0.544, "DD-PBE0": 0.501, "r²SCAN": 0.506, "PBEsol": 0.397, "PBEsol on the mesh": 0.398}, "spin_in_its_sphere_in_HSE06": {"s": 0.017, "p": 0.288}, "isotropic_a_MHz": {"HSE06": 18.2, "DD-PBE0": 15.7, "r²SCAN": 28.8, "PBEsol": 12.3, "PBEsol on the mesh": 12.2}, "core's_part_of_a_in_HSE06_MHz": -19.6, "axial_b_MHz": {"HSE06": 16.7, "DD-PBE0": 15.4, "r²SCAN": 16.0, "PBEsol": 11.8, "PBEsol on the mesh": 11.9}, "principal_values_in_HSE06_MHz": [51.6, 2.02, 0.95], "axis_of_b_in_HSE06": "0.82 -0.48 0.31"}, {"nucleus": "²⁹Si", "count": 1, "place_Å": "-2.34 1.47 0.06", "from_the_nearest_atom_with_the_most_spin_Å": 1.85, "neighbours": "4 C at 1.85 to 1.90 Å", "spin_on_each_atom": {"HSE06": 0.015, "DD-PBE0": 0.017, "r²SCAN": 0.009, "PBEsol": 0.022, "PBEsol on the mesh": 0.023}, "spin_in_its_sphere_in_HSE06": {"s": -0.006, "p": -0.014, "d": 0.021}, "isotropic_a_MHz": {"HSE06": 18.7, "DD-PBE0": 16.5, "r²SCAN": 17.8, "PBEsol": 12.3, "PBEsol on the mesh": 12.5}, "axial_b_MHz": {"HSE06": 0.48, "DD-PBE0": 0.39, "r²SCAN": 0.43, "PBEsol": 0.16, "PBEsol on the mesh": 0.17}, "principal_values_in_HSE06_MHz": [19.7, 18.6, 17.9], "axis_of_b_in_HSE06": "-0.64 0.73 -0.22"}, {"nucleus": "¹³C", "count": 1, "place_Å": "-3.87 2.38 -0.59", "from_the_nearest_atom_with_the_most_spin_Å": 2.94, "neighbours": "4 Si at 1.88 to 1.90 Å", "spin_on_each_atom": {"HSE06": 0.094, "DD-PBE0": 0.094, "r²SCAN": 0.095, "PBEsol": 0.093, "PBEsol on the mesh": 0.097}, "spin_in_its_sphere_in_HSE06": {"s": 0.006, "p": 0.053}, "isotropic_a_MHz": {"HSE06": 9.71, "DD-PBE0": 8.71, "r²SCAN": 11.1, "PBEsol": 7.03, "PBEsol on the mesh": 9.05}, "core's_part_of_a_in_HSE06_MHz": -3.55, "axial_b_MHz": {"HSE06": 2.94, "DD-PBE0": 2.94, "r²SCAN": 2.99, "PBEsol": 2.79, "PBEsol on the mesh": 2.98}, "principal_values_in_HSE06_MHz": [15.6, 7.33, 6.21], "axis_of_b_in_HSE06": "0.89 -0.45 0.09"}, {"nucleus": "²⁹Si", "count": 1, "place_Å": "-3.86 -1.19 0.05", "from_the_nearest_atom_with_the_most_spin_Å": 1.84, "neighbours": "4 C at 1.84 to 1.89 Å", "spin_on_each_atom": {"HSE06": 0.009, "DD-PBE0": 0.01, "r²SCAN": 0.006, "PBEsol": 0.013, "PBEsol on the mesh": 0.013}, "spin_in_its_sphere_in_HSE06": {"s": -0.004, "p": -0.008, "d": 0.011}, "isotropic_a_MHz": {"HSE06": 12.0, "DD-PBE0": 11.0, "r²SCAN": 12.0, "PBEsol": 9.22, "PBEsol on the mesh": 8.91}, "axial_b_MHz": {"HSE06": 0.27, "DD-PBE0": 0.24, "r²SCAN": 0.25, "PBEsol": 0.18, "PBEsol on the mesh": 0.14}, "principal_values_in_HSE06_MHz": [12.5, 11.9, 11.5], "axis_of_b_in_HSE06": "0.90 -0.43 -0.05"}, {"nucleus": "²⁹Si", "count": 1, "place_Å": "-2.32 -2.08 2.57", "from_the_nearest_atom_with_the_most_spin_Å": 1.83, "neighbours": "4 C at 1.83 to 1.90 Å", "spin_on_each_atom": {"HSE06": 0.012, "DD-PBE0": 0.013, "r²SCAN": 0.008, "PBEsol": 0.016, "PBEsol on the mesh": 0.015}, "spin_in_its_sphere_in_HSE06": {"s": -0.004, "p": -0.008, "d": 0.012}, "isotropic_a_MHz": {"HSE06": 11.1, "DD-PBE0": 10.1, "r²SCAN": 11.2, "PBEsol": 8.31, "PBEsol on the mesh": 8.51}, "axial_b_MHz": {"HSE06": 0.23, "DD-PBE0": 0.19, "r²SCAN": 0.2, "PBEsol": 0.13, "PBEsol on the mesh": 0.13}, "principal_values_in_HSE06_MHz": [11.6, 11.0, 10.7], "axis_of_b_in_HSE06": "-0.40 0.09 0.91"}, {"nucleus": "²⁹Si", "count": 1, "place_Å": "-2.33 -0.29 -2.54", "from_the_nearest_atom_with_the_most_spin_Å": 1.86, "neighbours": "4 C at 1.86 to 1.88 Å", "spin_on_each_atom": {"HSE06": 0.014, "DD-PBE0": 0.016, "r²SCAN": 0.01, "PBEsol": 0.019, "PBEsol on the mesh": 0.019}, "spin_in_its_sphere_in_HSE06": {"s": -0.003, "p": -0.007, "d": 0.012}, "isotropic_a_MHz": {"HSE06": 10.4, "DD-PBE0": 9.45, "r²SCAN": 10.6, "PBEsol": 7.56, "PBEsol on the mesh": 7.76}, "axial_b_MHz": {"HSE06": 0.47, "DD-PBE0": 0.44, "r²SCAN": 0.5, "PBEsol": 0.37, "PBEsol on the mesh": 0.36}, "principal_values_in_HSE06_MHz": [11.3, 10.3, 9.43]}], "zero_field_splitting": {"about": "It's for H = D(Sz² − S(S+1)/3) + E(Sx² − Sy²), and has only the electrons' magnetic dipole interaction, in one spin-polarised determinant. That leaves out spin–orbit coupling, which matters beside heavier atoms, or where two spins share one atom or a diatomic. It isn't corrected for spin contamination, which can change it by tens of per cent. A D or an E under about 150 MHz can be wholly the supercell's, and where E is near D/3, D's sign means little. Unless symmetry makes it zero, a small E beside a large D is rough, and is given only as a bound. It missed its check against 8 measured centres in diamond, SiC and h-BN: HSE06's median error in D's size was 42%, with 6 too large, and PBEsol's was 23%.", "D_MHz": {"HSE06": -1025, "DD-PBE0": -945, "r²SCAN": -1107, "PBEsol": -811}, "size_of_E_MHz": {"HSE06": 67, "DD-PBE0": 63, "r²SCAN": 44, "PBEsol": 45}, "axis_in_HSE06": "0.57 -0.45 0.69"}, "agreement_between_methods": {"about": "Each is against HSE06. The overlap is 1 − Σ|s − s′|/Σ(|s| + |s′|) over all atoms, and is 1 where their spins are the same. The counts and the mean are over the shells above that have a principal value of 5 MHz or more in HSE06, and the mean is of the changes' sizes, in the principal value whose axis lies nearest to that of HSE06's largest.", "DD-PBE0": {"overlap_of_the_atoms'_spins": 0.97, "shells_with_the_same_sign_of_a": "7 of 7", "same_strongest_shell": true, "mean_change_in_the_largest_principal_value_percent": 8}, "r²SCAN": {"overlap_of_the_atoms'_spins": 0.97, "shells_with_the_same_sign_of_a": "7 of 7", "same_strongest_shell": true, "mean_change_in_the_largest_principal_value_percent": 8}, "PBEsol": {"overlap_of_the_atoms'_spins": 0.89, "shells_with_the_same_sign_of_a": "7 of 7", "same_strongest_shell": true, "mean_change_in_the_largest_principal_value_percent": 25}}, "host_crystal": {"space_group": "P6_3mc", "primitive_cell_Å": ["3.0779 0.0000 0.0000", "-1.5390 2.6655 0.0000", "0.0000 0.0000 10.0772"], "supercell_matrix": [[0, 4, 0], [2, -1, -1], [-5, -2, 0]], "nearest_image_Å": 12.3}, "run_times": ["a rough start in PBEsol or PBEsol+U, an HSE06 relaxation, and the couplings in HSE06 and then in the three other methods, and in PBEsol on a mesh, in VASP (159 atoms): 3,742 s on 16 vCPUs (Intel Xeon).", "a rough start in PBEsol or PBEsol+U and an HSE06 relaxation of the other state, in VASP (159 atoms): 1,543 s on 16 vCPUs (Intel Xeon)."]}